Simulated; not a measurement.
{"formula": "Cs3CeY2Se6", "space_group": "C2/m", "property": "magnetic ground state among collinear orders", "method": {"name": "r²SCAN+rVV10", "program": "dft", "known_error": "On compounds of Ce, Yb and the actinides in our tests, it told rightly whether a magnet has a net moment or is an antiferromagnet in 29 of 41, and gave moments to 30 of 43 that have no magnetic order. Its competing phases and elements may have used any of our builds. Put on one zero, their energies agreed within 0.13 meV per atom in nine of ten, but about one magnetic run in fifty ended in another state."}, "notes": ["The moments are spins alone, and a site's is that within a sphere whose radius is about 0.4 of its atom's shortest bond.", "r²SCAN leaves the 4f electron of trivalent Ce at the Fermi level, which can make an insulator a metal. A partly filled 4f shell has several states in r²SCAN, and a calculation can end in one that is up to 0.1 eV per atom above the lowest.", "Beside the open 4f shell of trivalent Ce, Eu or Yb, the gap in r²SCAN+rVV10 usually opens at the 4f levels, and was 4 to 8 times too narrow in our tests on five oxides.", "The moment on Ce is the spin alone, without the orbital moment, which opposes the spin and is usually larger."], "caution": "Some of these results are doubtful; see the notes after them.", "values": {"magnetic_order": "ferromagnetic", "kind_of_order_is_decided_in_this_method": false, "net_moment_μB_per_formula_unit": 1.0, "magnetisation_T": 0.029, "site_moments_μB": {"Ce": 1.01}, "list_of_orders": [{"order": "spins opposed in none of the Ce–Ce pairs at 7.41 Å and all at 8.68 Å", "energy_meV_per_magnetic_atom": -0.5}, {"order": "parallel spins", "energy_meV_per_magnetic_atom": 0}, {"order": "spins opposed in 2/3 of the Ce–Ce pairs at 7.41 Å and all at 8.68 Å", "energy_meV_per_magnetic_atom": 0.2}, {"order": "spins opposed in 2/3 of the Ce–Ce pairs at 7.41 Å and none at 8.68 Å", "energy_meV_per_magnetic_atom": 0.2}]}, "structure": {"cell": {"a": 7.412, "b": 12.838, "c": 8.675, "beta": 106.56}, "sites": [["Cs", "2a", 0, 0, 0], ["Cs", "4g", 0, 0.3354, 0], ["Ce", "2d", 0, 0.5, 0.5], ["Y", "4h", 0, 0.1669, 0.5], ["Se", "4i", 0.2199, 0, 0.6876], ["Se", "8j", 0.2343, 0.3287, 0.6887]], "relaxed_in": "r²SCAN+rVV10", "starting_structure": "a calculated one from the Alexandria database"}, "ground_state": {"method": "r²SCAN+rVV10", "program": "dft", "energy_above_hull_meV_per_atom": 3}, "notes_on_the_results": {"notes": ["By their coarse meshes of k-points, the list's energies can be several meV off.", "The magnetic order is undecided, since the lowest states are too close to rank with confidence. One of them has opposed spins and no net moment, and the values are for another. The spins lie 7.4 Å or more apart and hardly couple, so they would be paramagnetic at all but the lowest temperatures.", "This is the lowest state found from seven collinear starts. The list's distances and energies, per Ce, are from rougher runs with fewer k-points, on the structure relaxed from parallel spins. With the full k-points, and relaxed only where that promised a gain, the best other state lies within 0.1 meV per Ce of it. The list leaves out the state without moments, which lies at +678."]}}